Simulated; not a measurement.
{"formula": "Ni2P", "space_group": "Pnma", "property": "Bader charges", "method": {"name": "r²SCAN, with Bader's analysis of the density", "program": "our DFT code", "known_error": "In our tests on over 100 crystals, our DFT code's and VASP's mean charges of an element differed by 0.01 e in the median, and by about 0.3 e at most, in perchlorates, where our DFT code's match a calculation with all the electrons."}, "notes": ["Sites are numbered by element in the order of the structure's list, and are given only where an element's atoms differ by 0.05 e or more.", "A Bader charge is not an oxidation state: in a salt it's usually smaller, and in an alloy it also counts how the atoms share the space.", "Our own script averages the atoms' charges, and gives any maximum of the density on a bond between two like atoms of a non-metal or metalloid to those atoms.", "Electrons between the atoms, as in an electride, count as an atom's unless the density has a maximum there."], "caution": "The crystal's structure or ground state is in some doubt; see the notes after the results.", "values": {"mean_charges_e": {"Ni": 0.22, "P": -0.44}, "charges_of_unlike_sites_e": {"Ni1": 0.32, "Ni2": 0.12}, "mean_basin_volumes_Å3": {"Ni": 9.9, "P": 13.0}}, "structure": {"cell": {"a": 5.714, "b": 3.485, "c": 6.616}, "sites": [["Ni", "4c", 0.0278, 0.25, 0.1613], ["Ni", "4c", 0.1402, 0.25, 0.5636], ["P", "4c", 0.2509, 0.25, 0.8761]], "relaxed_in": "r²SCAN", "starting_structure": "a calculated one from the Open Quantum Materials Database"}, "ground_state": {"method": "r²SCAN", "program": "our DFT code", "energy_above_hull_meV_per_atom": 55, "magnetic_order": "none"}, "notes_on_the_results": {"notes": ["The remaining notes are on the crystal's structure and ground state.", "The crystal lies 55 meV per atom above another structure of this formula, one from Alexandria in space group Fm-3m.", "Another structure of this formula, a measured one (COD 1537576) in space group P-62m, lies 22 meV per atom below the crystal."]}, "run_times": {"this_property": ["Our DFT code, r²SCAN single point with Bader charges (12 atoms, 672 k-points): 2.3 min on 4 vCPUs (Intel Xeon)."]}}